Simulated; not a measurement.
{"formula": "HfPtGa2", "space_group": "Cmcm", "property": "electric field gradients and quadrupole couplings", "method": {"name": "r²SCAN", "program": "dft", "known_error": "These runs use's own PAW data, which differ from the ground state's."}, "notes": ["The gradients are for atoms at rest. Vzz is the tensor's principal value of largest size. A coupling is the size of eQVzz/h, for the isotope's tabulated quadrupole moment Q (Stone, IAEA, INDC(NDS)-0833, 2021).", "Spin–orbit coupling is left out, which can move the gradients at and beside Hf and Pt. In our tests it moved some heavy elements' by next to nothing, and Bi's in Bi₂Se₃ by over half.", "We haven't compared a gradient at Pt with measurement, so the known error doesn't cover it."], "caution": "Some of these results are doubtful; see the notes after them.", "values": {"sites": {"Hf": {"Vzz_1e21_V_per_m2": -12.0, "asymmetry": 0.6, "isotope": "177Hf", "quadrupole_coupling_size_MHz": 975, "highest_NQR_line_MHz": 201}, "Pt": {"Vzz_1e21_V_per_m2": 15.1, "asymmetry": 0.24, "Vzz_axis": "along c"}, "Ga": {"Vzz_1e21_V_per_m2": 2.62, "asymmetry": 0.39, "isotope": "69Ga", "quadrupole_coupling_size_MHz": 10.8, "highest_NQR_line_MHz": 5.55}}}, "structure": {"cell": {"a": 4.217, "b": 9.789, "c": 6.417}, "sites": [["Hf", "4c", 0, 0.0782, 0.25], ["Pt", "4c", 0, 0.7922, 0.25], ["Ga", "8f", 0, 0.3758, 0.0488]], "relaxed_in": "r²SCAN", "starting_structure": "a calculated one from the Alexandria database"}, "ground_state": {"method": "r²SCAN", "program": "dft", "energy_above_hull_meV_per_atom": 40, "magnetic_order": "none"}, "notes_on_the_results": {"notes": ["By Löwdin's projections in the DFT code, Pt's d orbitals hold 8.91 electrons, and dxy + dx²−y² − (dxz + dyz)/2 − dz² is −0.01, with z along the axis of Vzz. These counts move charge from anions to cations, so they compare only between sites with like neighbours, and to about 0.03 electron. A positive imbalance makes Vzz more positive, but uneven p orbitals, which aren't counted, often outweigh it.", "The gradient at Pt is what is left of large parts that cancel.", "At Hf and Ga, a coarser mesh of k-points may change the gradient by up to a quarter, or by 0.04 × 10²¹ V/m² where it is small."]}, "run_times": {"this_property": ["r²SCAN single point with electric field gradients (8 atoms, 3,240 k-points): 5.4 min on 4 vCPUs (Intel Xeon).", "r²SCAN single point with electric field gradients on a coarser k-mesh as a check (8 atoms, 1,350 k-points): 58 s on 4 vCPUs (Intel Xeon).", "r²SCAN single point (8 atoms, 750 k-points): 40 s on 4 vCPUs (AMD EPYC).", "Together these used 28 vCPU-minutes."]}}